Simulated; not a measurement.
{"formula": "Ti2MoC3", "space_group": "Pnma", "property": "orbital make-up of the electronic states", "method": {"name": "r²SCAN, with Löwdin's projections of the states", "program": "our DFT code", "known_error": "In our tests on 61 crystals, our DFT code and VASP agreed within 0.05 eV on a centre and 1 point on a share nine times in ten, but another choice of orbitals often changes a share by 10 to 60% of itself, and typically moves a centre by 0.1 eV, or by 0.3 for an early metal's d and 0.7 for a metal's p."}, "notes": ["Our DFT code projects the states on free atoms' orbitals, made orthogonal by Löwdin's method, and our own script averages over energy, so counts and shares are approximate.", "A shell's centre is the mean energy of the middle 80% of its filled states, over all its element's atoms, and its marks are the means around their 10% and 90% points. Its count includes its share of the bonds, so a formally empty shell has one too.", "Energies are from the Fermi level, and states are counted down to −17 eV. A shell may have gaps between its marks, so its centre is a mean and needn't be a level. Weight in a distant band can pull a mark far out, and the centre too.", "Densities of states are of both spins, and are converged to about 5%, except beside narrow peaks and in dips. Those at the Fermi level are averaged over about 0.1 eV, so beside a steep edge they take in its tail.", "The rest of the states lies in shells that aren't named, such as most elements' outer s, or in no orbital, as between the atoms. Most metals' empty p shells aren't projected on, so their neighbours' counts and shares take in part of that weight."], "values": {"filled_shells": {"Ti 3d": {"electrons_per_atom": 2.7, "centre_eV": -3.85, "lower_mark_eV": null, "upper_mark_eV": -1.2}, "Mo 4d": {"electrons_per_atom": 4.8, "centre_eV": null, "lower_mark_eV": null, "upper_mark_eV": -1.1}, "C 2p": {"electrons_per_atom": 3.3, "centre_eV": -4.16, "lower_mark_eV": -6.1, "upper_mark_eV": -1.8}}, "states_at_the_fermi_level_per_eV_per_atom": 0.28, "mean_states_per_eV_per_atom_in_ranges_from_the_fermi_level": {"−1.5 to 0 eV": 0.24, "−0.3 to 0 eV": 0.3, "0 to 0.3 eV": 0.36, "0 to 1.5 eV": 0.51}, "shares_at_the_fermi_level_percent": {"Ti 3d": 39, "Mo 4d": 35, "C 2p": 22, "the rest": 3}, "states_at_the_fermi_level_per_eV_per_atom_of_its_element": {"Ti 3d": 0.33, "Mo 4d": 0.59, "C 2p": 0.13}}, "structure": {"cell": {"a": 6.128, "b": 4.327, "c": 9.186}, "sites": [["Ti", "4c", 0.1211, 0.25, 0.249], ["Ti", "4c", 0.1261, 0.25, 0.5808], ["Mo", "4c", 0.1311, 0.25, 0.9067], ["C", "4c", 0.3733, 0.25, 0.4156], ["C", "4c", 0.3756, 0.25, 0.0835], ["C", "4c", 0.3762, 0.25, 0.7495]], "relaxed_in": "r²SCAN", "starting_structure": "a calculated one from the Alexandria database"}, "ground_state": {"method": "r²SCAN", "program": "our DFT code", "energy_above_hull_meV_per_atom": 78, "magnetic_order": "none"}, "notes_on_the_results": {"notes": ["Part of Mo 4d lies far down, among the s bands, which pull its lower mark down to −9.8 eV, and can pull its centre too, which comes out at −4.64 eV, so neither is given as a value.", "Part of Ti 3d lies far down, among the s bands, which pull its lower mark down to −9.1 eV, so that isn't given as a value.", "Within 1.5 eV of the Fermi level the density of states, per eV and atom and averaged over about 0.1 eV, is highest (0.77) at the upper end of that range. Within 1.5 eV of the Fermi level it is lowest (0.15) at the lower end of that range.", "The remaining notes are on the crystal's structure and ground state.", "The crystal lies 78 meV per atom above another structure of this formula, one from our own calculations in space group P6_3/mmc."]}, "run_times": {"this_property": ["Our DFT code, r²SCAN single point with density of states (24 atoms, 192 k-points, 1,155-point k-mesh for the density of states): 49 s on 16 vCPUs (AMD EPYC)."]}}